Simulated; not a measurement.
{"formula": "Sc3Ni2Si3", "space_group": "Cmcm", "property": "Raman spectrum", "method": {"name": "harmonic modes at Γ, from force constants by perturbation theory in r²SCAN", "program": "The DFT code, with our own scripts for the modes and their symmetries", "known_error": "In our tests on 8 metals, half of 23 measured Raman lines were met within 2.1%, but three were 13 to 15% off."}, "notes": ["Only a few kinds of bond are examined in naming a mode's motion, so it may also stretch others.", "The lines' areas aren't calculated.", "The k-points can move a metal's low modes far: in our tests a denser mesh raised one by half in one metal, and made a large imaginary one real in another."], "caution": "Some of these results are doubtful; see the notes after them.", "structure": {"cell": {"a": 3.967, "b": 9.63, "c": 13.076}, "sites": [["Sc", "4c", 0, 0.1379, 0.25], ["Sc", "8f", 0, 0.4159, 0.111], ["Ni", "8f", 0, 0.2926, 0.5963], ["Si", "4c", 0, 0.8387, 0.25], ["Si", "8f", 0, 0.1175, 0.0389]], "relaxed_in": "r²SCAN", "starting_structure": "a measured one from the Crystallography Open Database"}, "values": {"lines_allowed_by_symmetry": 24, "strongest_line_cm-1": null, "strongest_line_percent_of_area": null, "strongest_line_efficiency_1e-9_per_cm_per_sr": null, "total_efficiency_1e-9_per_cm_per_sr": null, "lines": [{"frequency_cm-1": 88, "symmetry": "B3g", "kinetic_energy_and_motion": "Ni 84%"}, {"frequency_cm-1": 106, "symmetry": "Ag", "kinetic_energy_and_motion": "Sc 44%, Ni 42%"}, {"frequency_cm-1": 108, "symmetry": "B1g", "kinetic_energy_and_motion": "Sc 47%, Ni 37%, Si 16%"}, {"frequency_cm-1": 140, "symmetry": "B2g", "kinetic_energy_and_motion": "Ni 82%, Si 18%"}, {"frequency_cm-1": 143, "symmetry": "Ag", "kinetic_energy_and_motion": "Ni 66%, Si 20%"}, {"frequency_cm-1": 156, "symmetry": "B1g", "kinetic_energy_and_motion": "Ni 44%, Sc 36%, Si 19%"}, {"frequency_cm-1": 163, "symmetry": "B3g", "kinetic_energy_and_motion": "Sc 58%, Ni 31%"}, {"frequency_cm-1": 176, "symmetry": "B3g", "kinetic_energy_and_motion": "Ni 40%, Sc 38%, Si 21%"}, {"frequency_cm-1": 193, "symmetry": "Ag", "kinetic_energy_and_motion": "Sc 72%, Si 20%"}, {"frequency_cm-1": 208, "symmetry": "Ag", "kinetic_energy_and_motion": "Ni 63%, Sc 33%"}, {"frequency_cm-1": 213, "symmetry": "B1g", "kinetic_energy_and_motion": "Sc 95%"}, {"frequency_cm-1": 219, "symmetry": "B3g", "kinetic_energy_and_motion": "Sc 76%, Si 18%"}, {"frequency_cm-1": 223, "symmetry": "B2g", "kinetic_energy_and_motion": "Sc 98%"}, {"frequency_cm-1": 228, "symmetry": "B3g", "kinetic_energy_and_motion": "Sc 75%, Ni 19%"}, {"frequency_cm-1": 253, "symmetry": "Ag", "kinetic_energy_and_motion": "Sc 94%"}, {"frequency_cm-1": 291, "symmetry": "Ag", "kinetic_energy_and_motion": "Si 73%, Sc 16%; stretches Ni–Si"}, {"frequency_cm-1": 294, "symmetry": "B3g", "kinetic_energy_and_motion": "Si 68%, Sc 23%; stretches Ni–Si"}, {"frequency_cm-1": 328, "symmetry": "Ag", "kinetic_energy_and_motion": "Si 74%, Sc 22%"}, {"frequency_cm-1": 333, "symmetry": "B1g", "kinetic_energy_and_motion": "Si 80%, Sc 20%"}, {"frequency_cm-1": 345, "symmetry": "B3g", "kinetic_energy_and_motion": "Si 77%; stretches Ni–Si"}, {"frequency_cm-1": 360, "symmetry": "Ag", "kinetic_energy_and_motion": "Si 93%"}, {"frequency_cm-1": 375, "symmetry": "B3g", "kinetic_energy_and_motion": "Si 86%"}, {"frequency_cm-1": 389, "symmetry": "B1g", "kinetic_energy_and_motion": "Si 81%, Ni 17%; stretches Ni–Si"}, {"frequency_cm-1": 390, "symmetry": "B2g", "kinetic_energy_and_motion": "Si 81%, Ni 17%; stretches Ni–Si"}], "optical_modes_by_where_symmetry_allows_them": {"Raman": "8Ag + 5B1g + 3B2g + 8B3g", "infrared": "7B1u + 7B2u + 4B3u", "neither Raman nor infrared": "3Au"}}, "ground_state": {"method": "r²SCAN", "program": "dft", "energy_above_hull_meV_per_atom": 0, "magnetic_order": "none"}, "notes_on_the_results": {"notes": ["In r²SCAN the crystal has no gap, so any laser would be in resonance.", "A separate calculation of its harmonic spectrum, by frozen waves, found no imaginary mode at its own wavevectors."]}, "run_times": {"this_property": ["r²SCAN DFPT Γ-point phonons with their ground state (16 atoms, 450 k-points): 56 min on 16 vCPUs (AMD EPYC)."]}}